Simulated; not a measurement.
{"formula": "NdSb", "space_group": "P4/mmm", "property": "electric field gradients and quadrupole couplings", "method": {"name": "r²SCAN+rVV10", "program": "our DFT code", "known_error": "In our tests on 74 crystals, 83 quadrupole couplings of various elements lay typically 10% from the measured ones, and within 25% four times in five, though small ones can be far off."}, "notes": ["The gradients are for atoms at rest. Vzz is the tensor's principal value of largest size. A coupling is the size of eQVzz/h, for the isotope's tabulated quadrupole moment Q (Stone, IAEA, INDC(NDS)-0833, 2021).", "Spin–orbit coupling is left out, which can move the gradients at and beside Sb. In our tests it moved some heavy elements' by next to nothing, and Bi's in Bi₂Se₃ by over half.", "In our tests on five metals of lanthanides with 4f in the core, each relaxed in both codes, our DFT code's and VASP's gradients at atoms other than the lanthanide and Pt differed by up to a quarter, and small ones and their asymmetries by more.", "Any hyperfine field from the 4f moments of Nd is left out.", "The remaining notes are on the crystal's structure and ground state.", "Nd is calculated as trivalent, with its 4f electrons held in the core, so their moment and levels are left out. Its PAW file is pslibrary's, regenerated with an added f projector that was set by agreement with VASP.", "The ground state's values with spin–orbit coupling are our DFT code's without it, plus the changes that VASP finds in r²SCAN, since our DFT code can't add it with our PAW files that hold 4f electrons in the core."], "structure": {"cell": {"a": 4.11, "c": 3.38}, "sites": [["Nd", "1a", 0, 0, 0], ["Sb", "1d", 0.5, 0.5, 0.5]], "relaxed_in": "r²SCAN+rVV10", "starting_structure": "a calculated one from the Materials Project"}, "values": {"sites": {"Nd": {"Vzz_1e21_V_per_m2": null}, "Sb": {"Vzz_1e21_V_per_m2": 27.8, "asymmetry": 0.0, "Vzz_axis": "along c (towards a neighbouring Sb)", "isotope": "121Sb", "quadrupole_coupling_size_MHz": 365, "highest_NQR_line_MHz": 109}}}, "ground_state": {"method": "r²SCAN+rVV10", "program": "our DFT code", "energy_above_hull_meV_per_atom": 327, "magnetic_order_without_4f_moments": "none"}, "notes_on_the_results": {"notes": ["In 10²¹ V/m², Vzz comes out as +5.33 (asymmetry 0.00) at Nd. That isn't given as a value, since the 4f electrons are frozen as a round shell, which leaves out their own gradient.", "By Löwdin's projections, Sb's p orbital along the axis of Vzz holds 1.08 electrons, and the two across it 1.31 each on average. These counts move charge from anions to cations, so they compare only between sites with like neighbours, and to about 0.03 electron. In our tests such counts followed large changes of a gradient, but not always those of about 10%.", "The remaining notes are on the crystal's structure and ground state.", "The crystal lies 327 meV per atom above another structure of this formula, a measured one (COD 1537614) in space group Fm-3m."]}, "run_times": {"this_property": ["Our DFT code, r²SCAN+rVV10 single point with electric field gradients (2 atoms, 16,606 k-points): 8 s on 16 vCPUs (AMD EPYC).", "Our DFT code, r²SCAN+rVV10 single point with electric field gradients (2 atoms, 6,664 k-points): 11 s on 4 vCPUs (AMD EPYC).", "Our DFT code, r²SCAN+rVV10 single point (2 atoms, 3,718 k-points): 9 s on 4 vCPUs (AMD EPYC).", "Together these used 3.5 vCPU-minutes."]}}